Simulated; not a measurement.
{"formula": "YZn3P3", "space_group": "P6_3/mmc", "property": "phonon spectrum", "method": {"name": "harmonic phonons by finite displacements in r²SCAN", "program": "Our DFT code for the forces and phonopy 4.13 for the interpolation, with our own scripts for the force constants and sums", "known_error": "In our tests of r²SCAN, 11 of 136 crystals with a measured structure had an imaginary mode, and in 7 crystals whose lowest mode was at 20i to 73i cm⁻¹, VASP's lay within 9 cm⁻¹ of it."}, "notes": ["The force constants are from frozen waves at 4 distinct wavevectors, on a superlattice that is at least 7 Å across.", "The LO–TO splitting is from Born charges and ε∞ found by perturbation theory in our DFT code with r²SCAN.", "The optical frequencies at Γ are without the shift of the longitudinal modes.", "The zone's boundary is listed only where a wave doubles the cell.", "The dispersion's lines are in the reciprocal axes of the conventional cell, and run from Γ up to the wave that doubles the primitive cell. A point with * is interpolated, which is least sure for the lowest branches, and can make a real mode imaginary. At ζ = 0 the longitudinal modes have their shift for that direction. On a superlattice under 10 Å across, a low mode with * can be off by half or more, as one was in our test of HfVGe.", "A negative frequency is an imaginary one."], "caution": "Some of these results are doubtful; see the notes after them.", "values": {"has_imaginary_modes": true, "most_imaginary_frequency_cm-1": -14, "most_imaginary_at": "Γ", "highest_frequency_cm-1": 387, "optical_frequencies_at_gamma_cm-1": [-14, -14, -12, -12, 38, 38, 41, 51, 79, 79, 89, 89, 96, 103, 118, 118, 119, 119, 167, 173, 197, 219, 252, 252, 253, 253, 272, 272, 272, 272, 278, 278, 295, 341, 350, 358, 358, 358, 358], "highest_longitudinal_frequency_at_gamma_cm-1": 372, "frequencies_at_zone_boundary_cm-1": {"A": [-13, -13, -13, -13, 25, 25, 25, 25, 43, 43, 62, 62, 84, 84, 84, 84, 118, 118, 118, 118, 139, 139, 190, 190, 252, 252, 252, 252, 272, 272, 272, 272, 278, 278, 295, 295, 350, 350, 358, 358, 358, 358], "M": [55, 56, 63, 63, 84, 89, 94, 98, 98, 100, 103, 109, 121, 121, 121, 127, 138, 147, 154, 154, 197, 199, 219, 221, 235, 238, 241, 244, 273, 273, 280, 281, 301, 308, 317, 324, 334, 336, 363, 363, 372, 372], "L": [56, 56, 63, 63, 90, 90, 90, 90, 101, 101, 106, 106, 121, 121, 123, 123, 145, 145, 154, 154, 198, 198, 220, 220, 236, 236, 243, 243, 273, 273, 280, 280, 304, 304, 321, 321, 335, 335, 363, 363, 372, 372]}, "dispersion_cm-1": {"(ζ, 0, 0)": {"ζ = 0": [-14, -13, -12, -12, 0, 0, 0, 38, 38, 41, 51, 79, 79, 89, 89, 96, 103, 117, 119, 119, 119, 167, 173, 197, 219, 252, 252, 253, 272, 272, 272, 272, 278, 278, 295, 312, 341, 350, 358, 358, 358, 372], "ζ = 1/4*": [43, 44, 46, 46, 67, 75, 84, 86, 86, 88, 95, 113, 113, 114, 114, 124, 128, 130, 148, 148, 149, 163, 176, 184, 226, 242, 242, 254, 265, 266, 273, 273, 293, 303, 304, 325, 328, 340, 365, 365, 368, 369], "ζ = 1/2": [55, 56, 63, 63, 84, 89, 94, 98, 98, 100, 103, 109, 121, 121, 121, 127, 138, 147, 154, 154, 197, 199, 219, 221, 235, 238, 241, 244, 273, 273, 280, 281, 301, 308, 317, 324, 334, 336, 363, 363, 372, 372]}, "(ζ, ζ, 0)": {"ζ = 0": [-14, -13, -12, -12, 0, 0, 0, 38, 38, 41, 51, 79, 79, 89, 89, 96, 103, 117, 119, 119, 119, 167, 173, 197, 219, 252, 252, 253, 272, 272, 272, 272, 278, 278, 295, 312, 341, 350, 358, 358, 358, 372], "ζ = 1/3*": [56, 56, 96, 96, 100, 100, 109, 109, 116, 118, 121, 121, 122, 122, 130, 130, 149, 149, 168, 168, 171, 171, 217, 217, 237, 237, 240, 240, 298, 298, 303, 303, 303, 305, 307, 308, 314, 314, 345, 345, 387, 387], "ζ = 1/2": [55, 56, 63, 63, 84, 89, 94, 98, 98, 100, 103, 109, 121, 121, 121, 127, 138, 147, 154, 154, 197, 199, 219, 221, 235, 238, 241, 244, 273, 273, 280, 281, 301, 308, 317, 324, 334, 336, 363, 363, 372, 372]}, "(0, 0, ζ)": {"ζ = 0": [-14, -14, -12, -12, 0, 0, 0, 38, 38, 51, 56, 79, 79, 89, 89, 96, 103, 117, 117, 119, 119, 168, 173, 197, 252, 252, 253, 253, 272, 272, 272, 272, 278, 278, 294, 295, 350, 351, 358, 358, 358, 358], "ζ = 1/4*": [-13, -13, -12, -12, 13, 13, 24, 34, 34, 50, 57, 78, 81, 81, 88, 88, 118, 118, 119, 119, 121, 156, 182, 195, 252, 252, 253, 253, 272, 272, 272, 272, 278, 278, 294, 295, 350, 350, 358, 358, 358, 358], "ζ = 1/2": [-13, -13, -13, -13, 25, 25, 25, 25, 43, 43, 62, 62, 84, 84, 84, 84, 118, 118, 118, 118, 139, 139, 190, 190, 252, 252, 252, 252, 272, 272, 272, 272, 278, 278, 295, 295, 350, 350, 358, 358, 358, 358]}}, "density_of_states": {"bin_width_cm-1": 20, "percent_of_modes": [0, 1, 6, 4, 11, 13, 6, 7, 2, 4, 2, 5, 5, 6, 5, 7, 5, 3, 6, 1], "percent_imaginary": 0.1}, "mean_frequency_cm-1": null, "zero_point_energy_meV_per_atom": null, "vibrational_entropy_J_per_K_mol_atoms": null, "isochoric_heat_capacity_J_per_K_mol_atoms": null}, "structure": {"cell": {"a": 3.972, "c": 19.798}, "sites": [["Y", "2a", 0, 0, 0], ["Zn", "2c", "1/3", "2/3", 0.25], ["Zn", "4f", "1/3", "2/3", 0.629], ["P", "2d", "1/3", "2/3", 0.75], ["P", "4f", "1/3", "2/3", 0.0848]], "relaxed_in": "r²SCAN", "starting_structure": "a calculated one from the Materials Project"}, "ground_state": {"method": "r²SCAN", "program": "our DFT code", "energy_above_hull_meV_per_atom": 0, "magnetic_order": "none"}, "notes_on_the_results": {"notes": ["There are imaginary modes at 2 of the 4 wavevectors that were calculated. The lowest calculated mode is 14i cm⁻¹ at Γ. It has 63% of its kinetic energy on Zn and 31% on P, and moves the atoms mostly perpendicular to c. So the crystal would probably distort at 0 K, unless zero-point motion prevents it. Heat can make such a structure stable, which harmonic phonons can't show.", "The sums over the modes don't count as values, since they need every mode to be real. With every imaginary mode taken as a real one of the same size, the sums over the zone give a mean frequency of 195 cm⁻¹, a zero-point energy of 36.3 meV per atom, and at 298 K an entropy of 31.8 and a heat capacity of 22.8 J/(K·mol of atoms).", "The remaining notes are on the crystal's structure and ground state.", "In r²SCAN, a gap as narrow as this crystal's is often half the real one, or less."]}, "run_times": {"this_property": ["Our DFT code, r²SCAN single point (14 atoms, 432 k-points): 28 s on 4 vCPUs (AMD EPYC).", "Our DFT code, r²SCAN single point, 29 runs: from 34 s (14 atoms, 432 k-points) to 85 s (28 atoms, 216 k-points) on 16 vCPUs, summing to 32 min.", "Our DFT code, r²SCAN DFPT permittivity and Born charges with their ground state (14 atoms, 128 k-points, 432-point k-mesh for the density and further k-points of its own for the field's response): 3.3 min on 4 vCPUs (Intel Xeon 6975P-C).", "phonopy, phonon spectrum and thermal properties from given force constants (14 atoms): 3 s on 4 vCPUs (AMD EPYC).", "phonopy, phonon density of states from given force constants (14 atoms): 2 s on 4 vCPUs (AMD EPYC).", "phonopy, phonon dispersion from given force constants (14 atoms): 1 s on 4 vCPUs (AMD EPYC).", "Together these used 8.7 vCPU-hours."]}}